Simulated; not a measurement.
{"formula": "Co2Ni5Pd", "space_group": "Pbam", "property": "magnetic ground state among collinear orders", "method": {"name": "r²SCAN", "program": "dft", "known_error": "On metals of V to Ni other than oxides and halides in our tests, it told rightly whether a magnet has a net moment or is an antiferromagnet in 82 of 96, made strong magnets' net moments 14% too large on average, and gave moments to 13 of 22 that have no magnetic order. Its competing phases and elements may have used any of our builds. Put on one zero, their energies agreed within 0.13 meV per atom in nine of ten, but about one magnetic run in fifty ended in another state."}, "notes": ["The moments are spins alone, and a site's is that within a sphere whose radius is about 0.4 of its atom's shortest bond.", "A label such as Ni1 counts that element's sites, in the structure's order.", "Moments that are too large can reverse the polarisation's sign, as they do in iron.", "r²SCAN puts the magnetic metals Cr, Fe and Co too low in energy beside many of their compounds, so one that has been made can seem unstable, most of all where that element is among its competing phases.", "In our tests r²SCAN made most magnetic metals' net moments too large, a few by over half. A weak moment can be several times too large, and even a large one may not be real."], "caution": "Some of these results are doubtful; see the notes after them.", "values": {"magnetic_order": "ferromagnetic", "kind_of_order_is_decided_in_this_method": true, "net_moment_μB_per_formula_unit": 8.01, "magnetisation_T": 1.03, "site_moments_μB": {"Co": 2.11, "Ni1": 0.82, "Ni2": 0.81, "Ni3": 0.81, "Pd": 0.28}, "spin_polarisation_at_fermi_level_percent": -78, "list_of_orders": [{"order": "parallel spins", "energy_meV_per_magnetic_atom": 0}, {"order": "parallel spins with another filling of the orbitals", "energy_meV_per_magnetic_atom": 5.2}, {"order": "spins opposed in none of the Co–Ni2 pairs at 2.44 Å, none of the Co–Ni3 pairs at 2.45 Å, none of the Ni3–Ni3 pairs at 2.53 Å and half of the Co–Ni2 pairs at 2.61 Å (0.8 μB on only 4/5 of the Ni)", "energy_meV_per_magnetic_atom": 48}]}, "structure": {"cell": {"a": 5.053, "b": 10.08, "c": 3.546}, "sites": [["Co", "4g", 0.2409, 0.1294, 0], ["Ni", "2b", 0, 0, 0.5], ["Ni", "4g", 0.2435, 0.8707, 0], ["Ni", "4h", -0.0011, 0.2458, 0.5], ["Pd", "2d", 0, 0.5, 0.5]], "relaxed_in": "r²SCAN", "starting_structure": "a calculated one from the Alexandria database"}, "ground_state": {"method": "r²SCAN", "program": "dft", "energy_above_hull_meV_per_atom": 57}, "notes_on_the_results": {"notes": ["By their coarse meshes of k-points, the list's energies can be several meV off.", "The polarisation is averaged over about 0.1 eV, and is negative since it favours the minority spin.", "This is the lowest state found from 42 collinear starts. The list's distances and energies, per Co or Ni atom, are from rougher runs with fewer k-points, on the structure relaxed from parallel spins. With the two compared states relaxed and with the full k-points, the best other state lies 45 meV per Co or Ni atom higher. The list leaves out further states, from +6.8 up."]}}